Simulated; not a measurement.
{"material": "amorphous SiO₂/largely crystalline HfO₂ with an oxide layer of 75% Sm and 25% P", "family": "dipole layers between amorphous silica and largely crystalline hafnia", "design": {"dopant": "Sm", "codopant": "P", "share": 25}, "added_cations_1e14_per_cm2": {"P": 1.81, "Sm": 5.44}, "method": "Learned potentials made this structure. NEP89 quenched the two films, and PET-MAD relaxed them, and then, with every mass set to 25 u, melted the middle of the stack at 5000 K, held it at 3200 K for 4.5 ps, cooled it to 1400 K in 9 ps and then to 100 K, and relaxed it. r²SCAN in our DFT code at 500 eV (PAW, Γ point, dipole correction) then relaxed it for up to 12 steps, towards 0.12 eV/Å. Atoms tagged 0 stayed where the potentials put them, and those tagged 2 moved as one body. The undoped stacks' and crystalline oxides' values were calculated beforehand in our DFT code, with the same PAW files. A threshold shift is the vacuum step of a blank, which is the same stack with a layer of HfO₂, less this stack's. The learned potential is poor for open 4f shells, so it melted Y in place of Sm, and only the DFT relaxation tells the two apart. There Sm is trivalent, with its 4f electrons held in the core, so their levels are left out of the gap. In trials with P alone, no chain of bonds joined the silica to the hafnia in 3 of 16 cells. The shift of such a cell is that of two separate faces with the oxide between them, and not of a bonded gate stack.", "check_against_measurements": "This method missed its check: for six elements, differences between mean shifts were 0.32 V off, where 0.25 was allowed and predicting no change gives 0.44. That supports a large change's direction, and not its size. The other quantities are unchecked. No measured shift was compared for P. No measured shift was compared for Sm.", "limits": "There is no silicon channel, gate metal or fixed charge, and the layer was put at the interface by hand. The potentials have no explicit long-range electrostatics. PET-MAD's energies favour large dipoles more than r²SCAN's do, so it probably exaggerates differences between layers. The slab's free faces can set its gap. The melt's height is fixed by an assumed volume for each oxide, which the added thickness mostly repeats.", "note": "This is one small glass. Its step scatters from glass to glass by 0.6 to 1.2 V, depending on the layer, so only the mean of many is a prediction. A state's shares are as our DFT code divides it among the atoms, and another division would give other shares.", "caution": "Some of these results are doubtful; see the notes after them.", "zero_of_the_shifts": "The blank only adds HfO₂ to HfO₂, which should shift nothing, yet its vacuum step lies 0.26 ± 0.05 V from that of the stack with no layer, for an unknown cause. So the zero of these shifts is unsure by about that much, and those from the blank were mostly more negative than the measured ones.", "threshold_shift_of_all_cells_V": {"mean": -0.531, "standard_error": 0.08, "cells": 126, "mean_from_the_stack_with_no_layer": -0.278}, "r2SCAN": {"vacuum_step_hafnia_less_silica_eV": -1.022, "slab_gap_eV": 4.113, "highest_filled_state_shares": {"Si": 0.0, "O": 0.95, "Hf": 0.04, "P": 0.0, "Sm": 0.01}, "lowest_empty_state_shares": {"Si": 0.0, "O": 0.4, "Hf": 0.59, "P": 0.0, "Sm": 0.0}, "threshold_shift_V": -0.374, "largest_force_left_eV_per_angstrom": 0.56, "dopants": {"P": {"effective_coordination_number": 3.95, "oxygen_bond_angstrom": 1.543, "share_of_its_oxygens_on_Si": 0.12, "share_of_its_oxygens_on_Hf": 0.5}, "Sm": {"effective_coordination_number": 5.27, "oxygen_bond_angstrom": 2.32, "share_of_its_oxygens_on_Si": 0.38, "share_of_its_oxygens_on_Hf": 0.58}}, "Si_O_Si_bridges": 42, "oxygens_on_one_Si": 12, "O_O_bonds": 0}, "structure_from_the_learned_potentials": {"cell_angstrom": [10.5, 10.5, 29.0], "elements": "Si O O Si O O O O O O O O O O Si O O O O Si O Si O Si O O O Si O O Si O Si Si O O O O O Si O O Si Si Si Si Si O O O O O O Si Si O O O Si Si Si Si O O O O O O Si Si O O O O Hf O O Hf Hf O O Hf O O O O O Hf Hf O O Hf Hf O O Hf O O O O O Hf O O O Hf Hf Hf O O Hf O O O Hf O O O O O O O O Hf O Hf Hf Hf Hf O O O O O O O O Hf Hf Hf Hf O O O P O P O Sm O O O Sm O O Sm Sm O O O O O Sm O Sm O", "tags": "1001111100110100100000001010110110011001000101000001100100111100111110012212212222211111122211212111212122211212122211221122112121112212122211111111111111111111111111", "positions_angstrom": [[5.372, 5.602, 9.644], [6.033, 1.217, 6.038], [3.886, 8.082, 8.354], [3.261, 6.576, 11.644], [1.716, 0.793, 12.261], [9.882, 7.151, 11.093], [10.251, 0.92, 9.149], [4.015, 5.416, 12.602], [4.447, 2.524, 7.765], [1.002, 2.716, 5.002], [4.459, 10.287, 12.417], [8.689, 1.83, 11.092], [8.086, 0.843, 7.724], [1.391, 7.78, 9.434], [3.244, 1.565, 8.295], [6.092, 9.52, 7.57], [3.177, 2.993, 12.051], [9.304, 9.105, 7.773], [6.905, 5.936, 5.767], [1.547, 9.244, 5.605], [5.449, 5.414, 8.017], [9.769, 4.477, 8.234], [0.288, 3.91, 7.134], [2.596, 6.413, 5.728], [5.711, 3.446, 12.893], [10.462, 9.365, 5.326], [8.47, 9.871, 10.112], [6.982, 0.121, 6.741], [8.101, 10.07, 15.893], [7.578, 5.156, 12.831], [2.14, 1.703, 5.616], [4.976, 4.178, 10.422], [7.491, 8.632, 16.251], [4.805, 9.402, 8.542], [7.857, 9.764, 5.672], [9.134, 3.31, 9.108], [6.099, 8.103, 12.359], [8.753, 5.523, 7.544], [1.642, 5.239, 5.13], [2.117, 2.062, 11.247], [5.622, 3.816, 5.866], [9.032, 7.354, 5.709], [8.516, 5.862, 5.98], [4.488, 3.957, 11.952], [4.952, 2.414, 6.214], [8.416, 0.287, 11.481], [9.152, 8.893, 6.138], [4.192, 6.049, 5.709], [2.104, 0.169, 5.064], [2.278, 7.878, 5.023], [9.487, 4.816, 5.119], [2.826, 1.719, 9.84], [6.85, 8.695, 17.793], [5.515, 5.344, 6.381], [2.284, 7.912, 8.106], [5.37, 9.466, 10.081], [2.138, 6.531, 7.283], [2.01, 1.713, 7.252], [9.051, 10.413, 8.682], [0.393, 0.455, 13.339], [0.605, 6.585, 10.264], [9.862, 2.236, 10.054], [3.814, 0.082, 8.132], [1.738, 9.137, 7.209], [0.158, 5.374, 9.28], [0.684, 2.737, 10.855], [6.809, 6.141, 10.026], [5.614, 1.897, 15.444], [5.687, 9.542, 11.696], [0.465, 4.179, 5.544], [3.65, 2.209, 5.267], [3.251, 7.827, 12.694], [7.327, 10.076, 23.932], [2.079, 3.065, 23.949], [6.808, 8.311, 19.77], [2.079, 10.069, 23.937], [4.522, 6.562, 23.998], [2.863, 8.208, 19.722], [5.951, 3.065, 22.458], [9.766, 3.068, 23.995], [7.326, 3.072, 23.926], [0.706, 10.07, 22.466], [9.768, 6.572, 23.989], [4.74, 8.473, 19.289], [9.585, 10.418, 12.539], [9.882, 1.164, 19.21], [3.204, 6.224, 19.014], [5.024, 1.528, 19.35], [7.2, 4.793, 19.708], [2.079, 6.572, 23.948], [4.522, 3.06, 23.993], [0.708, 3.071, 22.475], [4.125, 4.858, 17.619], [0.926, 3.031, 20.345], [10.092, 4.819, 22.18], [9.588, 6.075, 17.136], [2.115, 8.317, 21.986], [8.562, 9.543, 19.908], [8.467, 6.916, 19.514], [1.073, 9.667, 14.062], [7.363, 8.319, 21.981], [3.036, 9.81, 13.667], [10.09, 8.321, 22.174], [0.983, 6.756, 20.364], [2.118, 4.822, 21.993], [8.621, 8.32, 23.563], [3.371, 1.312, 23.571], [8.027, 1.074, 19.953], [6.13, 6.48, 20.401], [7.365, 4.827, 21.977], [1.513, 1.152, 19.588], [4.522, 10.062, 23.996], [8.538, 4.697, 18.146], [9.768, 10.07, 23.989], [8.618, 1.32, 23.56], [7.362, 1.32, 21.974], [3.661, 6.242, 16.202], [1.359, 2.018, 17.827], [10.09, 1.323, 22.176], [4.835, 1.313, 22.174], [3.418, 3.58, 19.084], [8.493, 3.128, 20.083], [4.84, 4.816, 22.183], [3.371, 8.312, 23.571], [5.917, 3.047, 20.344], [9.933, 3.17, 18.637], [8.618, 4.819, 23.563], [10.032, 8.164, 19.683], [5.952, 10.066, 22.463], [9.564, 2.765, 16.707], [0.662, 4.802, 18.379], [2.571, 8.704, 17.861], [2.115, 1.324, 21.986], [4.839, 8.313, 22.18], [3.385, 0.454, 19.701], [7.328, 6.571, 23.942], [6.895, 1.444, 18.312], [0.709, 6.57, 22.471], [5.957, 6.566, 22.468], [3.374, 4.813, 23.576], [1.987, 4.814, 19.86], [0.519, 5.602, 15.865], [6.124, 10.418, 20.294], [3.469, 8.681, 15.217], [6.805, 4.237, 13.779], [3.571, 3.194, 16.27], [4.216, 1.797, 15.972], [6.006, 5.115, 14.752], [1.822, 7.448, 16.216], [0.226, 1.721, 14.287], [0.991, 9.681, 20.182], [3.246, 1.034, 15.038], [7.751, 1.682, 16.069], [5.928, 4.806, 18.148], [4.2, 6.581, 10.316], [4.645, 9.172, 17.145], [4.899, 6.974, 14.312], [6.951, 0.033, 12.04], [6.057, 8.397, 15.484], [0.099, 7.68, 17.827], [1.791, 6.041, 11.274], [8.422, 7.314, 16.114], [1.028, 2.942, 15.868], [4.333, 0.987, 17.328], [7.856, 6.893, 11.609], [7.699, 3.224, 14.438]]}, "structure_after_r2SCAN": {"cell_angstrom": [10.5, 10.5, 29.0], "elements": "Si O O Si O O O O O O O O O O Si O O O O Si O Si O Si O O O Si O O Si O Si Si O O O O O Si O O Si Si Si Si Si O O O O O O Si Si O O O Si Si Si Si O O O O O O Si Si O O O O Hf O O Hf Hf O O Hf O O O O O Hf Hf O O Hf Hf O O Hf O O O O O Hf O O O Hf Hf Hf O O Hf O O O Hf O O O O O O O O Hf O Hf Hf Hf Hf O O O O O O O O Hf Hf Hf Hf O O O P O P O Sm O O O Sm O O Sm Sm O O O O O Sm O Sm O", "tags": "1001111100110100100000001010110110011001000101000001100100111100111110012212212222211111122211212111212122211212122211221122112121112212122211111111111111111111111111", "positions_angstrom": [[5.363, 5.435, 9.645], [6.033, 1.217, 6.038], [3.886, 8.082, 8.354], [3.228, 6.461, 11.528], [1.575, 0.624, 12.118], [9.899, 7.142, 11.11], [10.231, 0.879, 9.175], [3.909, 5.284, 12.5], [4.447, 2.524, 7.765], [1.002, 2.716, 5.002], [4.346, 10.351, 12.212], [8.716, 1.786, 11.122], [8.086, 0.843, 7.724], [1.393, 7.772, 9.437], [3.244, 1.565, 8.295], [6.092, 9.52, 7.57], [3.095, 2.844, 12.077], [9.304, 9.105, 7.773], [6.905, 5.936, 5.767], [1.547, 9.244, 5.605], [5.449, 5.414, 8.017], [9.769, 4.477, 8.234], [0.288, 3.91, 7.134], [2.596, 6.413, 5.728], [5.631, 3.38, 12.845], [10.462, 9.365, 5.326], [8.337, 9.869, 10.048], [6.982, 0.121, 6.741], [8.367, 9.708, 15.658], [6.905, 5.517, 13.235], [2.14, 1.703, 5.616], [4.854, 4.009, 10.358], [7.659, 8.324, 16.027], [4.805, 9.402, 8.542], [7.857, 9.764, 5.672], [9.125, 3.292, 9.096], [6.051, 8.181, 12.249], [8.753, 5.523, 7.544], [1.642, 5.239, 5.13], [2.043, 1.951, 11.221], [5.622, 3.816, 5.866], [9.032, 7.354, 5.709], [8.516, 5.862, 5.98], [4.386, 3.822, 11.898], [4.952, 2.414, 6.214], [8.34, 0.246, 11.427], [9.152, 8.893, 6.138], [4.192, 6.049, 5.709], [2.104, 0.169, 5.064], [2.278, 7.878, 5.023], [9.487, 4.816, 5.119], [2.793, 1.679, 9.828], [7.031, 8.344, 17.558], [5.515, 5.344, 6.381], [2.284, 7.912, 8.106], [5.411, 9.482, 10.028], [2.138, 6.531, 7.283], [2.01, 1.713, 7.252], [9.024, 10.403, 8.673], [0.278, 0.165, 13.202], [0.589, 6.573, 10.24], [9.846, 2.216, 10.047], [3.814, 0.082, 8.132], [1.738, 9.137, 7.209], [0.137, 5.374, 9.264], [0.665, 2.724, 10.84], [6.819, 5.82, 10.144], [5.595, 1.557, 14.901], [5.643, 9.618, 11.63], [0.465, 4.179, 5.544], [3.65, 2.209, 5.267], [3.224, 7.747, 12.511], [7.525, 9.635, 23.596], [2.277, 2.624, 23.613], [6.918, 7.934, 19.498], [2.277, 9.629, 23.601], [4.72, 6.121, 23.662], [2.946, 7.689, 19.422], [6.149, 2.624, 22.122], [9.964, 2.628, 23.659], [7.524, 2.631, 23.589], [0.904, 9.629, 22.129], [9.966, 6.131, 23.653], [4.823, 8.029, 19.054], [9.474, 10.133, 12.401], [9.96, 0.752, 18.848], [3.357, 5.799, 18.635], [4.979, 1.554, 18.816], [7.352, 4.419, 19.399], [2.277, 6.131, 23.612], [4.72, 2.619, 23.657], [0.906, 2.63, 22.138], [4.349, 4.645, 17.076], [1.135, 2.598, 19.986], [10.289, 4.379, 21.844], [9.692, 5.734, 16.87], [2.313, 7.877, 21.65], [8.723, 9.159, 19.602], [8.623, 6.501, 19.248], [1.019, 9.383, 13.884], [7.561, 7.878, 21.644], [2.98, 9.686, 13.431], [10.288, 7.88, 21.838], [1.173, 6.295, 20.022], [2.316, 4.381, 21.656], [8.819, 7.879, 23.226], [3.569, 0.872, 23.235], [8.045, 0.657, 19.576], [6.272, 6.063, 20.083], [7.563, 4.387, 21.64], [1.607, 0.703, 19.204], [4.72, 9.621, 23.66], [8.7, 4.336, 17.887], [9.966, 9.629, 23.652], [8.816, 0.879, 23.223], [7.56, 0.88, 21.638], [3.695, 6.248, 15.972], [1.46, 1.648, 17.485], [10.288, 0.882, 21.839], [5.033, 0.872, 21.838], [3.708, 3.198, 18.603], [8.597, 2.686, 19.75], [5.038, 4.375, 21.847], [3.569, 7.871, 23.235], [6.096, 2.683, 20.032], [10.057, 2.764, 18.348], [8.816, 4.379, 23.227], [10.129, 7.778, 19.445], [6.15, 9.625, 22.127], [9.634, 2.476, 16.432], [0.84, 4.374, 18.011], [2.619, 8.448, 17.653], [2.313, 0.884, 21.65], [5.036, 7.873, 21.844], [3.572, 0.258, 19.235], [7.526, 6.13, 23.606], [6.869, 1.095, 17.903], [0.907, 6.13, 22.135], [6.155, 6.125, 22.132], [3.572, 4.372, 23.24], [2.178, 4.379, 19.461], [0.58, 5.343, 15.538], [6.312, 9.934, 19.984], [3.59, 8.705, 14.984], [6.506, 4.172, 13.924], [3.649, 3.048, 15.826], [4.212, 1.625, 15.501], [5.57, 4.685, 15.027], [1.759, 7.407, 15.844], [-0.008, 1.409, 14.123], [1.156, 9.262, 19.899], [3.086, 0.978, 14.644], [7.863, 1.373, 15.689], [6.064, 4.46, 17.837], [4.212, 6.462, 10.242], [4.756, 9.031, 17.01], [4.977, 6.867, 14.115], [6.869, 0.138, 12.018], [6.212, 8.234, 15.277], [0.158, 7.359, 17.556], [1.758, 5.933, 11.193], [8.503, 6.95, 15.823], [1.134, 2.764, 15.54], [4.31, 0.859, 16.853], [7.819, 6.882, 11.671], [7.674, 3.334, 14.334]]}, "notes_on_the_results": {"known_limit": "Where our DFT code holds a lanthanide's 4f shell in the core, it uses pslibrary's PAW files with an added f projector. That projector was set by agreement with VASP, so a repeat in VASP isn't wholly independent. "}, "run_times": ["melt and quench of 2 cells with the learned potential PET-MAD, 64 runs (166 atoms): 2,978 to 6,451 s each on 4 vCPUs (AMD EPYC, Intel Xeon).", "r²SCAN relaxation in our DFT code, 128 runs (166 atoms): 169 to 1,270 s each on 16 vCPUs (AMD EPYC, Intel Xeon).", "HSE06 single point in our DFT code, 3 runs (166 atoms): 434 to 578 s each on 16 vCPUs (AMD EPYC)."]}